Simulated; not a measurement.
{"formula": "NaAtO2F2", "space_group": "Cmcm", "property": "effective masses", "method": {"name": "r²SCAN without spin–orbit coupling or phonons, as the bare bands' conductivity masses, averaged over each edge's carriers at 300 K", "program": "The DFT code and BoltzTraP2 26.3.1", "known_error": "Without spin–orbit coupling, masses in compounds of Tl, Pb, Bi, Po or At can be far off, and in our tests on two lead chalcogenides were about four times the measured ones or more."}, "notes": ["A carrier's mass is the harmonic mean over directions.", "The distance to the next band is the least at one k-point, among the states within 0.1 eV of the edge.", "Spin–orbit coupling on its heavy atoms can change the masses markedly.", "Values are capped at 50 mₑ. A heavier mass is only rough, and the interpolation's noise can make it far too light.", "Coordinates of k are in the reciprocal axes of the conventional cell.", "The remaining notes are on the crystal's structure and ground state.", "Nearly all the compounds of At from which the hull is built are copies of like elements' compounds, so a missing competing phase is likelier than usual.", "Spin–orbit coupling, left out unless a result names it, is strong in At. In our r²SCAN tests it raised four astatides' formation energies by 0.2 eV per At atom, lowered KAtF₄'s by as much, and narrowed the astatides' gaps by up to 0.9 eV.", "The gap in r²SCAN is typically 20 to 30% too narrow, by our tests.", "With spin–orbit coupling a gap in r²SCAN is usually too narrow, so it needn't be nearer the real one than the gap without."], "structure": {"cell": {"a": 7.19, "b": 7.287, "c": 7.139}, "sites": [["Na", "4a", 0, 0, 0], ["At", "4c", 0, 0.4871, 0.25], ["O", "8f", 0, 0.3141, 0.0477], ["F", "8g", 0.2057, 0.979, 0.25]], "relaxed_in": "r²SCAN", "starting_structure": "a guess, made by putting other elements into another crystal's structure, with its cell estimated from like compounds, by learned potentials and a fit to DFT's volumes"}, "values": {"electron_mass_mₑ": 1.3, "electron_masses_by_direction_mₑ": {"along c": 0.68, "along a": 1.4, "along b": 9.8}, "electron_density_of_states_mass_mₑ": 3.0, "effective_density_of_conduction_states_at_300_K_per_cm3": 1.3e+20, "conduction_bottom_at": "near k = (0.58, 0, 0)", "distance_to_the_next_conduction_band_eV": 0.1, "hole_mass_mₑ": 2.3, "hole_masses_by_direction_mₑ": {"along c": 0.8, "along a": 23, "along b": "over 50"}, "hole_density_of_states_mass_mₑ": 15, "effective_density_of_valence_states_at_300_K_per_cm3": 1.5e+21, "valence_top_at": "zone-boundary point k = (0.5, 0.5, 0.5)", "distance_to_the_next_valence_band_eV": 0.0}, "ground_state": {"method": "r²SCAN", "program": "dft", "energy_above_hull_meV_per_atom": 0, "magnetic_order": "none"}, "notes_on_the_results": {"notes": ["Holes, whose edge lies at the zone-boundary point k = (0.5, 0.5, 0.5): 0.80 mₑ along c, 22.9 along a and 310 along b, with a harmonic mean of 2.32. Their density-of-states mass, with all bands and valleys, is 15.5 mₑ. Two bands meet at the edge, to within 5 meV."]}, "run_times": {"this_property": ["r²SCAN single point with band energies, 2 runs (12 atoms, 72 k-points): 8 s (bands at 1 k-point) and 18 s (bands at 55 k-points) on 4 vCPUs (Intel Xeon).", "r²SCAN single point with band energies, 5 runs (12 atoms, 72 k-points): from 8 s (bands at 112 k-points) to 18 s (bands at 320 k-points) on 16 vCPUs (Intel Xeon), summing to 68 s.", "BoltzTraP2, band interpolation and Boltzmann transport (12 atoms, 6 bands, 656 irreducible k-points): 20 s on 4 vCPUs (Intel Xeon).", "Together these used 21 vCPU-minutes."]}}